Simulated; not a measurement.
{"formula": "Ca2Co6P5", "space_group": "I4/mmm", "property": "magnetocrystalline anisotropy and orbital moments", "method": {"name": "r²SCAN with spin–orbit coupling, in the projected form, by second variation, summed by tetrahedra", "program": "dft", "known_error": "On 20 ferromagnetic metals in our tests, given their measured structures and orders, it had the measured easy direction for 16 and the anisotropy constant within a factor of two for 10, but another order can reverse its sign. r²SCAN has no unique form for spins that can tilt. On 60 random magnets with small cells, in the DFT code but with smearing, older PAW data and coarser k-meshes, the spin–orbit part in its multicollinear form, which we trust less, differed from the projected form's by a median of 21%, and had the other sign for 6. In the projected form, second variation came within 10% of self-consistent runs for 56 of the 58 of those that had both."}, "notes": ["The anisotropy is for 0 K, and includes the dipolar energy. We haven't tested the orbital moments against measurements.", "The remaining notes are on the crystal's structure and ground state.", "r²SCAN puts the magnetic metals Cr, Fe and Co too low in energy beside many of their compounds, so one that has been made can seem unstable, most of all where that element is among its competing phases.", "r²SCAN can give a metal moments that are too large, or that the real one lacks, and can choose the wrong order."], "caution": "The crystal's structure or ground state is in some doubt; see the notes after the results.", "values": {"anisotropy_constant_MJ_per_m3": -0.15, "anisotropy_energy_meV_per_magnetic_atom": -0.08, "easy_plane_at_right_angles_to": "c", "direction_is_clear_of_the_k_point_error": true, "orbital_moments_μB": {"spins along c": {"Co1": 0.019}, "spins along a": {"Co1": 0.004}}}, "structure": {"cell": {"a": 3.745, "c": 24.58}, "sites": [["Ca", "4e", 0, 0, 0.1508], ["Co", "4d", 0, 0.5, 0.25], ["Co", "8g", 0, 0.5, 0.052], ["P", "2a", 0, 0, 0], ["P", "4e", 0, 0, 0.2962], ["P", "4e", 0, 0, 0.402]], "relaxed_in": "r²SCAN", "starting_structure": "a calculated one from the Open Quantum Materials Database"}, "ground_state": {"method": "r²SCAN", "program": "dft", "energy_above_hull_meV_per_atom": 21, "magnetic_order": "antiferromagnetic", "kind_of_order_is_decided_in_this_method": false}, "notes_on_the_results": {"notes": ["In the calculated order, spins are parallel out to 11.84 Å, and opposed in all of the Co1–Co1 pairs at 12.29 Å and in all at 12.57 Å. An element's sites are numbered as they come in the structure. The real crystal's pattern can be another.", "Spin–orbit coupling is added to the collinear state by second variation. In r²SCAN the spin moments within atomic spheres are Co1 ±0.61, Co2 ±0.12 μB.", "The spins lie in the plane at right angles to c. Along c they cost 0.080 meV per magnetic atom more, so K = −0.149 MJ/m³, to within about 0.015 from the k-points and how they are summed.", "In meV per magnetic atom, the energy along a less that along c is made of −0.090 from spin–orbit coupling in second variation with smearing, +0.016 from removing the smearing and −0.006 from the dipolar fields between the atoms (without a sample's shape). Half the change in each element's spin–orbit energy is Ca −0.001, Co −0.093, P +0.007. That splits what two elements cause together equally between them, and would add up to the first part if second order were exact.", "Orbital moments are means over a site's atoms, projected on orthogonalised (Löwdin) atomic orbitals, in second variation, and positive where parallel to the atom's spin.", "The dipolar part is summed over the spin density of the run without spin–orbit coupling. It leaves out each atom's field on itself, taking an atom to be all the points that lie nearest to it.", "In its projected form, r²SCAN sees the spin density only along the direction that is being tested, so a tilt of the spins away from that direction has no exchange field.", "The finest k-mesh has 800 points. The directions' energies are summed on it by tetrahedra, which have no smearing but converge more slowly with the k-mesh. The density, the spin and orbital moments and the elements' shares have a Gaussian smearing of 0.1 eV. The PAW data and the cutoff, of 561 eV, are the defaults of the DFT code.", "The remaining notes are on the crystal's structure and ground state.", "The magnetic order is undecided, since the lowest states are too close to rank with confidence."]}, "run_times": {"this_property": ["r²SCAN single point (26 atoms, 100 k-points, spin-polarised): 67 s on 8 vCPUs (Intel Xeon).", "NumPy and SciPy, dipolar sum over the spin density: 18 s on 8 vCPUs (Intel Xeon).", "r²SCAN single point with force-theorem magnetic anisotropy, continued from the converged state, 2 runs (26 atoms, 100 k-points, spin-polarised): 3.3 min and 9.9 min (800-point k-mesh for the non-self-consistent bands) on 8 vCPUs (Intel Xeon).", "Together these used 1.9 vCPU-hours."]}}